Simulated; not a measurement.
{"formula": "TiNbFe4", "space_group": "F-43m", "property": "electric field gradients and quadrupole couplings", "method": {"name": "r²SCAN", "program": "dft", "known_error": "In our tests on 74 crystals, none a known magnet or with a U, 83 quadrupole couplings lay typically 10% from the measured ones, but small ones can be far off, and in four salts with nearly degenerate d orbitals Fe's Mössbauer splittings were mostly 1.6 to 3 times too large."}, "notes": ["The gradients are for atoms at rest. Vzz is the tensor's principal value of largest size.", "The gradients are those of the magnetic state, whose order, uneven filling of the orbitals or slight distortion can give a site a gradient or an asymmetry that the structure's symmetry forbids. Where it makes a site's atoms differ, the largest is given.", "The remaining notes are on the crystal's structure and ground state.", "r²SCAN puts the magnetic metals Cr, Fe and Co too low in energy beside many of their compounds, so one that has been made can seem unstable, most of all where that element is among its competing phases.", "r²SCAN can give a metal moments that are too large, or that the real one lacks, and can choose the wrong order."], "caution": "The crystal's structure or ground state is in some doubt; see the notes after the results.", "structure": {"cell": {"a": 6.853}, "sites": [["Ti", "4a", 0, 0, 0], ["Nb", "4c", 0.25, 0.25, 0.25], ["Fe", "16e", 0.6252, 0.6252, 0.6252]], "relaxed_in": "r²SCAN", "starting_structure": "a calculated one from the Alexandria database"}, "values": {"sites": {"Ti": {"Vzz_1e21_V_per_m2": 0.0}, "Nb": {"Vzz_1e21_V_per_m2": 0.0}, "Fe": {"Vzz_1e21_V_per_m2": -5.29, "asymmetry": 0.0, "Vzz_axis": "along ⟨111⟩"}}}, "ground_state": {"method": "r²SCAN", "program": "dft", "energy_above_hull_meV_per_atom": 15, "magnetic_order": "ferrimagnetic"}, "notes_on_the_results": {"notes": ["Among the atoms of Fe, Vzz lies along 4 different directions.", "By Löwdin's projections, Fe's d orbitals hold 6.76 electrons, and dxy + dx²−y² − (dxz + dyz)/2 − dz² is −0.09, with z along the axis of Vzz. These counts move charge from anions to cations, so they compare only between sites with like neighbours, and to about 0.03 electron. A positive imbalance makes Vzz more positive, but uneven p orbitals, which aren't counted, often outweigh it.", "The remaining notes are on the crystal's structure and ground state.", "Learned potentials relaxed some other structures of this formula and put them higher, and DFT didn't calculate them, so one may still be lower."]}, "run_times": {"this_property": ["r²SCAN single point with electric field gradients (6 atoms, 17×17×17 k-mesh, spin-polarised): 39 s on 16 vCPUs (AMD EPYC).", "r²SCAN single point with electric field gradients (6 atoms, 13×13×13 k-mesh, spin-polarised): 64 s on 4 vCPUs (AMD EPYC).", "r²SCAN single point (6 atoms, 10×10×10 k-mesh, spin-polarised): 43 s on 4 vCPUs (AMD EPYC).", "Together these used 18 vCPU-minutes."]}}